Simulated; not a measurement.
{"formula": "CaHfNi2", "space_group": "P4/mmm", "property": "relaxed structure and formation energy", "method": {"name": "r²SCAN", "program": "dft", "known_error": "On alloys and other crystals with few anions or none in our tests, it missed measured formation enthalpies by 0.05 eV per atom and volumes by 1.5% on average. Its competing phases and elements may have used any of our builds. Put on one zero, their energies agreed within 0.13 meV per atom in nine of ten, but about one magnetic run in fifty ended in another state."}, "notes": ["A learned potential took the relaxation's first steps, and DFT finished it. No distortion of lower symmetry was looked for, except any that an order of spins or orbitals brings, so the crystal may be unstable against one.", "The values with spin–orbit coupling rest on a further run, with no atom moved. All the others leave it out.", "The hull is built from a list of measured and predicted phases of these elements, in the same method. Most of those were relaxed by a learned potential and then loosely by DFT, which in a few left the potential's cell as it was.", "In our tests the cohesive energies of 22 transition metals missed by 0.4 eV per atom on average, and a compound carries its elements' errors in proportion.", "The states at the Fermi level are averaged over about 0.1 eV.", "The formation energy is relative to fcc Ca, hcp Hf and ferromagnetic fcc Ni.", "Our list of phases has no other structure of this formula, so none was compared."], "structure": {"cell": {"a": 3.231, "c": 6.857}, "sites": [["Ca", "1a", 0, 0, 0], ["Hf", "1b", 0, 0, 0.5], ["Ni", "2h", 0.5, 0.5, 0.3065]], "relaxed_in": "r²SCAN", "before_relaxation": {"source": "a calculated one from the Alexandria database", "space_group": "P4/mmm", "cell": {"a": 3.246, "c": 6.931}, "sites": [["Ca", "1a", 0, 0, 0], ["Hf", "1b", 0, 0, 0.5], ["Ni", "2h", 0.5, 0.5, 0.3057]]}}, "values": {"formation_energy_eV_per_atom": -0.262, "energy_above_hull_meV_per_atom": 114, "cohesive_energy_eV_per_atom": 4.7, "band_gap_eV": 0.0, "states_at_fermi_level_per_eV_per_atom": 0.59, "unenhanced_sommerfeld_coefficient_mJ_per_K2_per_mol_of_atoms": 1.4, "density_g_per_cm3": 7.79, "volume_Å3_per_atom": 17.89, "magnetic_order": "none", "formation_energy_with_spin_orbit_eV_per_atom": -0.267, "band_gap_with_spin_orbit_eV": 0.0, "states_at_fermi_level_with_spin_orbit_per_eV_per_atom": 0.59, "dimensions_of_bonding": 3, "is_polar": false, "nearest_neighbours_Å": {"Hf–Ni": 2.64, "Ca–Ni": 3.1}, "neighbours": {"Ca": "8 Ni at 3.10 Å, 4 Ca at 3.23 Å and 2 Hf at 3.43 Å", "Hf": "8 Ni at 2.64 Å, 4 Hf at 3.23 Å and 2 Ca at 3.43 Å", "Ni": "4 Hf at 2.64 Å, 5 Ni (1 at 2.65 and 4 at 3.23 Å) and 4 Ca at 3.10 Å"}, "lowest_mixture_of_other_formulas": [{"formula": "HfNi3", "space_group": "P6_3/mmc", "share_of_atoms": 0.5, "formation_energy_eV_per_atom": -0.501}, {"formula": "HfNi", "space_group": "Cmcm", "share_of_atoms": 0.25, "formation_energy_eV_per_atom": -0.5, "structure_is_from": "the Materials Project"}, {"formula": "Ca", "share_of_atoms": 0.25}], "energy_above_that_mixture_meV_per_atom": 114}, "notes_on_the_results": {"notes": ["No lower state came from starting with parallel or opposed spins."]}, "run_times": {"relaxation_and_ground_state": ["The learned potential PET-OMat, first guess at the structure, which DFT may not use (4 atoms): 11 s on 4 vCPUs (AMD EPYC).", "r²SCAN single point, 12 runs: from 8 s (4 atoms, 432 k-points, light settings) to 31 s (8 atoms, 256 k-points, spin-polarised, light settings) on 4 vCPUs (Intel Xeon), summing to 3.4 min.", "r²SCAN relaxation (4 atoms, 512 k-points, 6 steps): 18 s on 4 vCPUs (Intel Xeon).", "r²SCAN relaxation (4 atoms, 2,904 k-points, 6 steps): 10 s on 16 vCPUs (AMD EPYC).", "r²SCAN single point with band energies (4 atoms, 576 k-points, bands at 277 k-points): 23 s on 4 vCPUs (Intel Xeon).", "r²SCAN single point with density of states (4 atoms, 2,000 k-points): 24 s on 4 vCPUs (Intel Xeon).", "r²SCAN+SOC single point with density of states (4 atoms, 2,000 k-points): 37 s on 16 vCPUs (Intel Xeon).", "Together these used 31 vCPU-minutes."]}}